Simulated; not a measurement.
{"formula": "Fe2GaSi", "space_group": "P4/mmm", "property": "phonon-limited electrical resistivity", "method": {"name": "An attempt at harmonic phonons and their coupling to the electrons by linear response in r²SCAN, without spin–orbit coupling, and then at the Boltzmann equation, whose result our own script scales to the converged plasma energy", "program": "dft", "known_error": "In our tests it gave 0.35 to 1.6 times the measured resistivities of 37 compounds, and typically 0.85 times."}, "notes": ["The DFT code relaxed the crystal again in r²SCAN, where its volume is the same. Linear response gave its harmonic phonons and their coupling to the electrons, on a mesh that stands for a supercell 11 Å wide. The electrons' smearing of 0.4 eV, with which the phonons were calculated, can hide a weak charge-density wave. For the sums over the Fermi surface, the phonons and their coupling were interpolated onto a much denser mesh.", "Spin fluctuations are left out, and if they are strong here they would add to the resistivity.", "The remaining notes are on the crystal's structure and ground state.", "r²SCAN puts the magnetic metals Cr, Fe and Co too low in energy beside many of their compounds, so one that has been made can seem unstable, most of all where that element is among its competing phases."], "caution": "Some of these results are doubtful; see the notes after them.", "values": {"resistivity_300K_microohm_cm": null}, "structure": {"cell": {"a": 2.771, "c": 5.665}, "sites": [["Fe", "2g", 0, 0, 0.2667], ["Ga", "1c", 0.5, 0.5, 0], ["Si", "1d", 0.5, 0.5, 0.5]], "relaxed_in": "r²SCAN", "starting_structure": "a calculated one from the Alexandria database"}, "ground_state": {"method": "r²SCAN", "program": "dft", "energy_above_hull_meV_per_atom": 141, "magnetic_order": "ferromagnetic", "kind_of_order_is_decided_in_this_method": false}, "notes_on_the_results": {"notes": ["No value is given. The ground state has moments, which a run in PBEsol didn't keep, and this calculation is of the crystal without them.", "The run's numbers follow all the same. They may be far off.", "By the Boltzmann equation, phonons give a perfect crystal 11.1 μΩ cm at 300 K, as the inverse of its mean conductivity. It is 10.4 in the plane of a and b, and 12.6 along c.", "Carriers, in r²SCAN: a plasma energy of 5.23 eV, 0.90 states per eV per atom at the Fermi level, and a root mean square speed of 0.36 × 10⁶ m/s. The plasma energy is a root mean square over directions. It is 5.39 in the plane of a and b, and 4.89 along c. The density of states is averaged over much less than 0.1 eV, and a mean over that range differs from it.", "Scattering: λ = 0.24, and λ_tr = 0.32 with each collision counted by how much it turns the current. Half of λ_tr comes from phonons under 27.0 meV. The lifetime, by Drude's formula, is 16.2 fs.", "In μΩ cm, the resistivity is 1207 λ_tr over the square of the plasma energy in eV, times 0.90 for how fully 300 K excites the phonons, and times 0.87 for the rest: the current favours the states that scatter least, and the bands change within kT of the Fermi level. With only the temperature and the phonons' excitation changed, as in Ziman's formula, it rises by 0.399% per K at 300 K, and falls to 0.96 μΩ cm at 77 K, where that formula errs high. Half of the resistivity at 77 K comes from phonons under 23.3 meV.", "The mean free path, weighted by the current, is 9.61 nm. A square wire 8 nm wide along a, the best of three directions at right angles, would have 17.5 μΩ cm, if its walls scatter every electron diffusely. Wires in other directions may differ: in our two tests on cubic metals, they gave up to 7% more in NiAl, and about twice as much in ReO₃.", "By Drude's formula, the resistivity is scaled from the plasma energy on the Fermi surface's mesh to the converged one. The mean free path isn't scaled, and its change with the mesh isn't given. With an eighth of the points on the mesh for the Fermi surface, the resistivity comes out within 1%, and the wire's differs by 1%. The full mesh's density of states is within 3% of the converged one. The phonons' own mesh wasn't refined.", "The remaining notes are on the crystal's structure and ground state.", "The magnetic order is undecided, since the lowest states are too close to rank with confidence. DFT often gives a metal weak moments that the real one lacks, so this one's may not be real."]}, "run_times": {"this_property": ["r²SCAN single point (4 atoms, 192 k-points): 7 s on 4 vCPUs (Intel Xeon).", "r²SCAN relaxation (4 atoms, 968 k-points, 3 steps): 5 s on 4 vCPUs (AMD EPYC).", "r²SCAN relaxation (4 atoms, 4,624 k-points, 4 steps): 10 s on 16 vCPUs (Intel Xeon).", "r²SCAN DFPT electron–phonon coupling with its ground state, Boltzmann resistivity and Eliashberg equations (4 atoms, 864 k-points, 32-point q-mesh, 16,384-point fine k- and q-mesh): 5.8 min on 16 vCPUs (AMD EPYC).", "Together these used 96 vCPU-minutes."]}}